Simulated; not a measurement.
{"formula": "CoPdCu", "space_group": "P4/nmm", "property": "orbital make-up of the electronic states", "method": {"name": "r²SCAN, with Löwdin's projections of the states", "program": "our DFT code", "known_error": "In our tests on 61 crystals, our DFT code and VASP agreed within 0.05 eV on a centre and 1 point on a share nine times in ten, but another choice of orbitals often changes a share by 10 to 60% of itself, and typically moves a centre by 0.1 eV, or by 0.3 for an early metal's d and 0.7 for a metal's p."}, "notes": ["Our DFT code projects the states on free atoms' orbitals, made orthogonal by Löwdin's method, and our own script averages over energy, so counts and shares are approximate.", "A shell's centre is the mean energy of the middle 80% of its filled states, over all its element's atoms, and its marks are the means around their 10% and 90% points. Its count includes its share of the bonds, so a formally empty shell has one too.", "Energies are from the Fermi level, and states are counted down to −12 eV. A shell may have gaps between its marks, so its centre is a mean and needn't be a level. Weight in a distant band can pull a mark far out, and the centre too.", "Densities of states are of both spins, and are converged to about 5%, except beside narrow peaks and in dips. Those at the Fermi level are averaged over about 0.1 eV, so beside a steep edge they take in its tail.", "The rest of the states lies in shells that aren't named, such as most elements' outer s, or in no orbital, as between the atoms. Most metals' empty p shells aren't projected on, so their neighbours' counts and shares take in part of that weight.", "The remaining notes are on the crystal's structure and ground state.", "r²SCAN puts the magnetic metals Cr, Fe and Co too low in energy beside many of their compounds, so one that has been made can seem unstable, most of all where that element is among its competing phases.", "r²SCAN can give a metal moments that are too large, or that the real one lacks, and can choose the wrong order."], "caution": "The crystal's structure or ground state is in some doubt; see the notes after the results.", "values": {"filled_shells": {"Co 3d": {"electrons_per_atom": 7.6, "centre_eV": -3.13, "lower_mark_eV": -5.2, "upper_mark_eV": -1.0}, "Pd 4d": {"electrons_per_atom": 9.4, "centre_eV": -3.06, "lower_mark_eV": -5.0, "upper_mark_eV": -1.1}, "Cu 3d": {"electrons_per_atom": 9.8, "centre_eV": -2.55, "lower_mark_eV": -4.2, "upper_mark_eV": -1.3}}, "states_at_the_fermi_level_per_eV_per_atom": 0.68, "mean_states_per_eV_per_atom_in_ranges_from_the_fermi_level": {"−1.5 to 0 eV": 1.09, "−0.3 to 0 eV": 0.66, "0 to 0.3 eV": 0.56, "0 to 1.5 eV": 0.66}, "shares_at_the_fermi_level_percent": {"Co 3d": 53, "Pd 4d": 23, "Cu 3d": 7, "the rest": 17}, "states_at_the_fermi_level_per_eV_per_atom_of_its_element": {"Co 3d": 1.09, "Pd 4d": 0.48, "Cu 3d": 0.13}}, "structure": {"origin_choice": 2, "cell": {"a": 2.899, "c": 9.005}, "sites": [["Co", "2c", 0.25, 0.25, 0.0661], ["Pd", "2c", 0.25, 0.25, 0.7521], ["Cu", "2c", 0.25, 0.25, 0.4264]], "relaxed_in": "r²SCAN", "starting_structure": "a calculated one from the Alexandria database"}, "ground_state": {"method": "r²SCAN", "program": "our DFT code", "energy_above_hull_meV_per_atom": 65, "magnetic_order": "ferromagnetic"}, "notes_on_the_results": {"notes": ["Within 1.5 eV of the Fermi level the density of states, per eV and atom and averaged over about 0.1 eV, is highest (2.17) at the lower end of that range. Within 1.5 eV of the Fermi level it is lowest (0.38) at the upper end of that range.", "The remaining notes are on the crystal's structure and ground state.", "The crystal's relaxation moved far from the starting structure.", "The crystal's relaxation began in space group P2_1/m with 6 atoms in the primitive cell, and ended within 0.03 Å of the higher symmetry of space group P4/nmm."]}, "run_times": {"this_property": ["Our DFT code, r²SCAN single point with density of states (6 atoms, 576 k-points, 4,232-point k-mesh for the density of states, spin-polarised): 41 s on 16 vCPUs (Intel Xeon)."]}}